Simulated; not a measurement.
{"formula": "Ba2AgScO4", "space_group": "P4/mmm", "property": "elastic stiffness", "method": {"name": "r²SCAN, from the stresses under strains of about 1% with the atoms relaxed, at 0 K", "program": "dft", "known_error": "In our tests of r²SCAN on semiconductors and insulators without moments, the bulk modulus was typically 6% from the measured one (167 crystals), and the shear modulus 4%, mostly too high (57)."}, "notes": ["The constants are the independent ones, in Voigt's notation, with x along a and y in the plane of a and b.", "The first three moduli are a polycrystal's, as Hill's means of Reuss's and Voigt's bounds, and they give the sound speeds and the Debye temperature. The hydrostatic bulk modulus is a single crystal's, in the limit of zero pressure. The minimum conductivity is Cahill's estimate of what vibrations alone would carry in the same solid fully disordered, at high temperature, and isn't the crystal's.", "An elastically stable crystal can still have unstable vibrations.", "The remaining notes are on the crystal's structure and ground state.", "r²SCAN puts Cu's and Ag's filled d levels too high, so such a compound's gap is typically 0.8 to 1.5 eV too narrow, and can close."], "caution": "Some of these results are doubtful; see the notes after them.", "values": {"bulk_modulus_GPa": 91.3, "shear_modulus_GPa": 35.9, "young_modulus_GPa": 95.2, "poisson_ratio": 0.33, "elastically_stable": true, "elastic_constants_GPa": {"C11": 171, "C12": 52.2, "C13": 45.7, "C33": 193, "C44": 15.2, "C66": 58.3}, "density_g_per_cm3": 5.71, "hydrostatic_bulk_modulus_GPa": 91.2, "bulk_modulus_bounds_GPa": [91.2, 91.4], "shear_modulus_bounds_GPa": [27.9, 43.9], "universal_anisotropy_index": 2.9, "bulk_over_shear_modulus": 2.55, "young_moduli_along_x_y_z_GPa": [150, 150, 174], "linear_compressibilities_along_x_y_z_per_TPa": [3.79, 3.79, 3.39], "longitudinal_sound_speed_km_per_s": 4.94, "transverse_sound_speed_km_per_s": 2.51, "mean_sound_speed_km_per_s": 2.81, "debye_temperature_K": 320, "minimum_lattice_thermal_conductivity_W_per_m_K": 0.81}, "structure": {"cell": {"a": 4.122, "c": 8.411}, "sites": [["Ag", "1a", 0, 0, 0], ["Ba", "2h", 0.5, 0.5, 0.2794], ["Sc", "1b", 0, 0, 0.5], ["O", "2e", 0, 0.5, 0.5], ["O", "2g", 0, 0, 0.2394]], "relaxed_in": "r²SCAN", "starting_structure": "a calculated one, made by putting other elements into a structure from the Materials Project or the Crystallography Open Database and relaxing it with the learned potential PET-OMat"}, "ground_state": {"method": "r²SCAN", "program": "dft", "energy_above_hull_meV_per_atom": 0, "magnetic_order": "none"}, "notes_on_the_results": {"notes": ["The crystal is so anisotropic that its polycrystal's shear modulus, and what follows from that, is only a rough guide."]}, "run_times": {"this_property": ["r²SCAN relaxation in a fixed cell for the elastic constants, 2 runs (8 atoms, 128 k-points, 5 steps): 10 s each on 16 vCPUs (AMD EPYC).", "r²SCAN relaxation in a fixed cell for the elastic constants, 3 runs (8 atoms, 128 k-points, 3 steps): 11 to 18 s each on 4 vCPUs (AMD EPYC), summing to 45 s.", "Together these used 8.3 vCPU-minutes."]}}